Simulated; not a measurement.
{"formula": "Mg4In7Sn", "space_group": "P-1", "property": "relaxed structure and formation energy", "method": {"name": "r²SCAN", "program": "dft", "known_error": "On alloys and other crystals with few anions or none in our tests, it missed measured formation enthalpies by 0.05 eV per atom and volumes by 1.5% on average. Its competing phases and elements may have used any of our builds. Put on one zero, their energies agreed within 0.13 meV per atom in nine of ten, but about one magnetic run in fifty ended in another state."}, "notes": ["A learned potential took the relaxation's first steps, and DFT finished it. No distortion of lower symmetry was looked for, except any that an order of spins or orbitals brings, so the crystal may be unstable against one.", "The values with spin–orbit coupling rest on a further run, with no atom moved. All the others leave it out.", "The hull is built from a list of measured and predicted phases of these elements, in the same method. Most of those were relaxed by a learned potential and then loosely by DFT, which in a few left the potential's cell as it was.", "The states at the Fermi level are averaged over about 0.1 eV.", "A label such as Mg1 counts that element's sites, in the structure's order.", "The crystal's structure is within 0.1 Å of space group C2/m.", "The formation energy is relative to hcp Mg, tetragonal In and grey Sn.", "Our list of phases has no other structure of this formula, so none was compared.", "r²SCAN puts grey tin, the reference for Sn, about 0.1 eV per atom too far below white tin, the metal (against the real difference in Mehl et al., arXiv:2010.07168). So a metal's formation energy can be about 0.1 eV too high for each Sn atom, as our fit to measured intermetallics also finds, with a wide scatter. That changes its energy above the hull only where elemental Sn is a competing phase."], "structure": {"cell": {"a": 4.458, "b": 5.594, "c": 12.868, "alpha": 81.42, "beta": 80.2, "gamma": 66.47}, "sites": [["Mg", "2i", 0.3379, 0.6568, 0.6678], ["Mg", "2i", 0.3395, 0.4046, 0.9173], ["In", "1a", 0, 0, 0], ["In", "2i", 0.0062, 0.2369, 0.7541], ["In", "2i", 0.3221, 0.1906, 0.1629], ["In", "2i", 0.331, 0.9256, 0.4118], ["Sn", "1g", 0, 0.5, 0.5]], "relaxed_in": "r²SCAN", "before_relaxation": {"source": "a calculated one from the Alexandria database", "space_group": "P-1", "cell": {"a": 4.528, "b": 5.641, "c": 12.955, "alpha": 82.79, "beta": 80.4, "gamma": 66.37}, "sites": [["Mg", "2i", 0.3343, 0.6635, 0.6678], ["Mg", "2i", 0.336, 0.4101, 0.9179], ["In", "1a", 0, 0, 0], ["In", "2i", 0.0016, 0.2437, 0.7533], ["In", "2i", 0.3254, 0.1877, 0.1624], ["In", "2i", 0.3329, 0.9214, 0.4125], ["Sn", "1g", 0, 0.5, 0.5]]}}, "values": {"formation_energy_eV_per_atom": -0.059, "energy_above_hull_meV_per_atom": 62, "cohesive_energy_eV_per_atom": 2.3, "band_gap_eV": 0.0, "states_at_fermi_level_per_eV_per_atom": 0.38, "unenhanced_sommerfeld_coefficient_mJ_per_K2_per_mol_of_atoms": 0.9, "density_g_per_cm3": 5.86, "volume_Å3_per_atom": 24.06, "magnetic_order": "none", "formation_energy_with_spin_orbit_eV_per_atom": -0.06, "band_gap_with_spin_orbit_eV": 0.0, "states_at_fermi_level_with_spin_orbit_per_eV_per_atom": 0.38, "dimensions_of_bonding": 3, "is_polar": false, "nearest_neighbours_Å": {"Mg–In": 3.15, "Mg–Sn": 3.23}, "neighbours": {"Mg1": "9 In at 3.19 to 3.41 Å, 2 Sn at 3.23 and 3.24 Å and 1 Mg at 3.31 Å [cuboctahedron]", "Mg2": "9 In at 3.15 to 3.32 Å and 3 Mg (1 at 3.26, 1 at 3.28 and 1 at 3.31 Å) [cuboctahedron]", "In1 and In3": "6 Mg at 3.15 to 3.32 Å and 6 In at 3.21 to 3.32 Å [cuboctahedron]", "In2": "5 Mg (1 at 3.20, 3 at 3.22 and 1 at 3.26 Å), 6 In (1 at 3.21, 3 at 3.23 and 2 at 3.24 Å) and 1 Sn at 3.38 Å [cuboctahedron]", "In4": "4 Mg at 3.19 to 3.41 Å, 5 In at 3.23 to 3.32 Å and 3 Sn (2 at 3.24 and 1 at 3.25 Å) [cuboctahedron]", "Sn": "4 Mg (2 at 3.23 and 2 at 3.24 Å) and 8 In (4 at 3.24, 2 at 3.25 and 2 at 3.38 Å) [cuboctahedron]"}, "lowest_mixture_of_other_formulas": [{"formula": "Mg2In5", "space_group": "P4/mbm", "share_of_atoms": 0.583, "formation_energy_eV_per_atom": -0.096, "structure_is_by_analogy": true}, {"formula": "Mg2Sn", "space_group": "Fm-3m", "share_of_atoms": 0.25, "formation_energy_eV_per_atom": -0.26, "structure_is_from": "the Materials Project"}, {"formula": "In", "share_of_atoms": 0.167}], "energy_above_that_mixture_meV_per_atom": 62}, "notes_on_the_results": {"notes": ["The relaxed crystal is itself among the listed phases, one from Alexandria.", "No moments survive from a start with parallel spins."]}, "run_times": {"relaxation_and_ground_state": ["The learned potential PET-MAD, first guess at the structure, which DFT may not use (12 atoms): 11 s on 4 vCPUs (AMD EPYC).", "r²SCAN single point (12 atoms, 32 k-points, spin-polarised): 24 s on 4 vCPUs (AMD EPYC).", "r²SCAN single point, 2 runs (12 atoms, 120 k-points, light settings): 7 s and 12 s (spin-polarised) on 16 vCPUs (AMD EPYC).", "r²SCAN relaxation, 2 runs (12 atoms): 35 s (168 k-points, 9 steps) and 52 s (352 k-points, 5 steps) on 16 vCPUs (AMD EPYC).", "r²SCAN single point with band energies (12 atoms, 189 k-points, bands at 466 k-points): 28 s on 16 vCPUs (AMD EPYC).", "r²SCAN single point with density of states (12 atoms, 84 k-points, 672-point k-mesh for the density of states): 14 s on 16 vCPUs (AMD EPYC).", "r²SCAN+SOC single point with density of states (12 atoms, 84 k-points, 672-point k-mesh for the density of states): 60 s on 16 vCPUs (AMD EPYC).", "Together these used 58 vCPU-minutes."]}}